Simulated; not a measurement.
{"series": "On chlorides, heavier halides and chlorinated surfaces, a metal atom takes 1 hfac in exchange for the surface's halide", "what_changes": "the surface", "about": "These values are gathered from the members' own records, and the series may have further members that aren't given here. A pair of members is compared in the methods that have both. The methods disagree on it if two put it in opposite orders, each by more than any stated margin, and it's otherwise too close to tell if one is within that margin. Signs are counted likewise. A percentage is null where the mean size is within the margin. Agreement between methods doesn't show that they're right.", "quantities": [{"quantity": "the energy to take up the last ligand from its acid, in eV"}, {"quantity": "the energy for the atom to leave with its ligands, in eV"}, {"quantity": "the energy of the whole removal from this site, in eV"}, {"quantity": "the energy of the whole removal from the bulk crystal, in eV", "methods_and_checks": ["A model of a step in thermal atomic layer etching. Materials and reagents are varied systematically, so this pair needn't be a known or workable etch. Each value is the energy of its equation's right side less the left, so a large positive one is a very unfavourable step. What isn't in square brackets is a gas. Each gas is the one written molecule, though some would condense or form dimers, as those of Al and Ga do strongly. Plane-wave PAW DFT, with no zero-point terms. Learned potentials proposed the structures, r²SCAN+rVV10 converged them, and any other method is a single point on those. RPBE has no dispersion term, so can put a state that dispersion binds, as it does a large adsorbed molecule, far too high. This sort missed our check against the temperatures at which chlorosilanes and TiCl₄ begin to etch fluoride powders, which tests only an order. Over 17 cases, the energy of an atom's whole removal from one flat face in r²SCAN+rVV10 put 28 of 38 like pairs (74%) in the measured order, where the mark was 75% and chance gives 50%. Those cases rest on seven slabs, and no other ligand or sort of surface was tested. With two or more ligands on the atom, one search alone can miss a far lower form. "], "members": [{"member": "AgCl(100)", "note": "[Ag's share of the crystal] + Hhfac → Ag(hfac) + HCl. It doesn't depend on the face. Its own record lists a doubt.", "r²SCAN+rVV10": 2.82, "HSE06-D3(BJ)": 2.82, "rev-vdW-DF2": 2.45, "RPBE": 1.53, "ωB97M-V": 2.64}, {"member": "CoCl₂(10-14)", "note": "[Co's share of the crystal] + Hhfac → CoCl(hfac) + HCl. It doesn't depend on the face.", "r²SCAN+rVV10": 1.93, "HSE06-D3(BJ)": 2.08, "rev-vdW-DF2": 1.59, "RPBE": 0.64, "ωB97M-V": 2.09}, {"member": "CoCl₂(10-14) with one added CoCl₂ unit", "note": "[Co's share of the crystal] + Hhfac → CoCl(hfac) + HCl. It doesn't depend on the face.", "r²SCAN+rVV10": 1.93, "HSE06-D3(BJ)": 2.08, "rev-vdW-DF2": 1.59, "RPBE": 0.64, "ωB97M-V": 2.09}, {"member": "CuBr(110)", "note": "[Cu's share of the crystal] + Hhfac → Cu(hfac) + HBr. It doesn't depend on the face. Its own record lists a doubt.", "r²SCAN+rVV10": 2.71, "HSE06-D3(BJ)": 2.97, "rev-vdW-DF2": 2.38, "RPBE": 1.72, "ωB97M-V": 2.65}, {"member": "CuCl(110)", "note": "[Cu's share of the crystal] + Hhfac → Cu(hfac) + HCl. It doesn't depend on the face. Its own record lists a doubt.", "r²SCAN+rVV10": 2.52, "HSE06-D3(BJ)": 2.66, "rev-vdW-DF2": 2.18, "RPBE": 1.49, "ωB97M-V": 2.39}, {"member": "CuCl₂(001)", "note": "[Cu's share of the crystal] + Hhfac → CuCl(hfac) + HCl. It doesn't depend on the face.", "r²SCAN+rVV10": 1.62, "HSE06-D3(BJ)": 1.76, "rev-vdW-DF2": 1.39, "RPBE": 0.49}, {"member": "FeCl₂(10-14)", "note": "[Fe's share of the crystal] + Hhfac → FeCl(hfac) + HCl. It doesn't depend on the face. Its own record lists a doubt.", "r²SCAN+rVV10": 1.71, "HSE06-D3(BJ)": 1.99, "rev-vdW-DF2": 1.5, "RPBE": 0.5}, {"member": "LaCl₃(10-10)", "note": "[La's share of the crystal] + Hhfac → LaCl₂(hfac) + HCl. It doesn't depend on the face.", "r²SCAN+rVV10": 2.93, "HSE06-D3(BJ)": 3.09, "rev-vdW-DF2": 2.63, "RPBE": 1.08, "ωB97M-V": 3.13}, {"member": "MgCl₂(10-14)", "note": "[Mg's share of the crystal] + Hhfac → MgCl(hfac) + HCl. It doesn't depend on the face.", "r²SCAN+rVV10": 2.0, "HSE06-D3(BJ)": 2.12, "rev-vdW-DF2": 1.77, "RPBE": 0.98, "ωB97M-V": 2.0}, {"member": "MnCl₂(10-14)", "note": "[Mn's share of the crystal] + Hhfac → MnCl(hfac) + HCl. It doesn't depend on the face.", "r²SCAN+rVV10": 2.11, "HSE06-D3(BJ)": 2.26, "rev-vdW-DF2": 1.79, "RPBE": 0.89, "ωB97M-V": 2.23}, {"member": "NiCl₂(10-14)", "note": "[Ni's share of the crystal] + Hhfac → NiCl(hfac) + HCl. It doesn't depend on the face.", "r²SCAN+rVV10": 2.32, "HSE06-D3(BJ)": 2.33, "rev-vdW-DF2": 1.92, "RPBE": 0.92, "ωB97M-V": 2.34}, {"member": "NiCl₂(10-14) with one added NiCl₂ unit", "note": "[Ni's share of the crystal] + Hhfac → NiCl(hfac) + HCl. It doesn't depend on the face.", "r²SCAN+rVV10": 2.32, "HSE06-D3(BJ)": 2.33, "rev-vdW-DF2": 1.92, "RPBE": 0.92, "ωB97M-V": 2.34}, {"member": "α-PdCl₂(110)", "note": "[Pd's share of the crystal] + Hhfac → PdCl(hfac) + HCl. It doesn't depend on the face.", "r²SCAN+rVV10": 2.5, "HSE06-D3(BJ)": 2.68, "rev-vdW-DF2": 2.26, "RPBE": 1.25}], "agreement": {"margin": 0.03, "all methods but RPBE": {"on_each_member's_sign": {"agree": 13, "disagree": 0}, "on_each_pair's_order": {"agree": 71, "disagree": 3, "too_close_to_tell": 4}}, "all methods": {"on_each_member's_sign": {"agree": 13, "disagree": 0}, "on_each_pair's_order": {"agree": 62, "disagree": 11, "too_close_to_tell": 5}}, "HSE06-D3(BJ) against r²SCAN+rVV10": {"on_each_member's_sign": {"agree": 13, "disagree": 0}, "on_each_pair's_order": {"agree": 74, "disagree": 1, "too_close_to_tell": 3}, "mean_difference": 0.135, "mean_absolute_difference_as_percent_of_the_mean_size": 5.9, "mean_absolute_difference_in_changes_between_members_as_percent_of_their_mean_size": 19.3}, "rev-vdW-DF2 against r²SCAN+rVV10": {"on_each_member's_sign": {"agree": 13, "disagree": 0}, "on_each_pair's_order": {"agree": 74, "disagree": 0, "too_close_to_tell": 4}, "mean_difference": -0.312, "mean_absolute_difference_as_percent_of_the_mean_size": 13.8, "mean_absolute_difference_in_changes_between_members_as_percent_of_their_mean_size": 15.1}, "ωB97M-V against r²SCAN+rVV10": {"on_each_member's_sign": {"agree": 10, "disagree": 0}, "on_each_pair's_order": {"agree": 40, "disagree": 2, "too_close_to_tell": 3}, "mean_difference": 0.031, "mean_absolute_difference_as_percent_of_the_mean_size": 4.5, "mean_absolute_difference_in_changes_between_members_as_percent_of_their_mean_size": 34.5}, "RPBE against r²SCAN+rVV10": {"on_each_member's_sign": {"agree": 13, "disagree": 0}, "on_each_pair's_order": {"agree": 64, "disagree": 8, "too_close_to_tell": 6}, "mean_difference": -1.26, "mean_absolute_difference_as_percent_of_the_mean_size": 55.6, "mean_absolute_difference_in_changes_between_members_as_percent_of_their_mean_size": 47.4}}}]}